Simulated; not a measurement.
{"series": "Ions by the loss of O from MoO2X2, in the gas", "what_changes": "the ligand X", "about": "These values are gathered from the members' own records, and the series may have further members that aren't given here. A pair of members is compared in the methods that have both. The methods disagree on it if two put it in opposite orders, each by more than any stated margin, and it's otherwise too close to tell if one is within that margin. Signs are counted likewise. A percentage is null where the mean size is within the margin. Agreement between methods doesn't show that they're right.", "quantities": [{"quantity": "the threshold at 0 K of dissociative attachment, with the electron on what is lost, in eV", "methods_and_checks": ["A threshold is the least energy that an electron has to bring for the parts at rest, with no barrier or resonance calculated, and a negative one means that the step gives out energy. Single points in PySCF, in a triple-zeta basis with diffuse functions (quadruple zeta for CCSD(T)), on ωB97X-D3(BJ) structures, with a shared spin–orbit shift and, unless the value is vertical, zero-point energy. A member may never have been made. Each ion has the lowest form that any start reached. Other isomers weren't searched for, and may lie lower. Thresholds of attachment aren't checked against measurements."], "members": [{"member": "e⁻ + MoO2H2 → Mo(O)H2 + O⁻ (X = H)", "note": "ωB97M-V is 0.44 eV from CCSD(T) for this value, so the main value is unsure. CCSD(T) is unsure, since its triples move it by 0.62 eV for this value.", "ωB97M-V": 4.81, "PBE0-D3(BJ)": 4.93, "r²SCAN-D4": 5.27, "B2GP-PLYP-D3(BJ)": 5.44, "CCSD(T)": 5.25}, {"member": "e⁻ + MoO2F2 → MoOF2 + O⁻ (X = F)", "note": "ωB97M-V is 0.44 eV from CCSD(T) for this value, so the main value is unsure. CCSD(T) is unsure, since its triples move it by 0.65 eV for this value.", "ωB97M-V": 4.6, "PBE0-D3(BJ)": 4.78, "r²SCAN-D4": 5.19, "B2GP-PLYP-D3(BJ)": 5.24, "CCSD(T)": 5.03}, {"member": "e⁻ + MoO2Cl2 → MoOCl2 + O⁻ (X = Cl)", "note": "ωB97M-V is 0.50 eV from CCSD(T) for this value, so the main value is unsure. CCSD(T) is unsure, since its triples move it by 0.69 eV for this value.", "ωB97M-V": 4.28, "PBE0-D3(BJ)": 4.49, "r²SCAN-D4": 4.91, "B2GP-PLYP-D3(BJ)": 5.03, "CCSD(T)": 4.78}, {"member": "e⁻ + MoO2Br2 → MoOBr2 + O⁻ (X = Br)", "note": "ωB97M-V is 0.51 eV from CCSD(T) for this value, so the main value is unsure. CCSD(T) is unsure, since its triples move it by 0.70 eV for this value.", "ωB97M-V": 4.24, "PBE0-D3(BJ)": 4.46, "r²SCAN-D4": 4.89, "B2GP-PLYP-D3(BJ)": 5.04, "CCSD(T)": 4.75}, {"member": "e⁻ + MoO2I2 → MoOI2 + O⁻ (X = I)", "note": "ωB97M-V is 0.53 eV from CCSD(T) for this value, so the main value is unsure. CCSD(T) is unsure, since its triples move it by 0.70 eV for this value.", "ωB97M-V": 4.2, "PBE0-D3(BJ)": 4.43, "r²SCAN-D4": 4.85, "B2GP-PLYP-D3(BJ)": 5.05, "CCSD(T)": 4.73}, {"member": "e⁻ + MoO2(NH2)2 → MoO(NH2)2 + O⁻ (X = NH2, amido)", "note": "The methods disagree on the spin of MoO(NH2)2: the triplet is lower in PBE0-D3(BJ) and r²SCAN-D4, by up to 0.11 eV. The relaxed MoO(NH2)2 is taken as the singlet in every method.", "ωB97M-V": 4.98, "PBE0-D3(BJ)": 5.31, "r²SCAN-D4": 5.63, "B2GP-PLYP-D3(BJ)": 5.56, "CCSD(T)": 5.33}, {"member": "e⁻ + MoO2(NMe2)2 → MoO(NMe2)2 + O⁻ (X = NMe2, dimethylamido)", "ωB97M-V": 5.0, "PBE0-D3(BJ)": 5.3, "r²SCAN-D4": 5.57, "B2GP-PLYP-D3(BJ)": 5.55}, {"member": "e⁻ + MoO2(OH)2 → MoO(OH)2 + O⁻ (X = OH, hydroxo)", "note": "ωB97M-V is 0.42 eV from CCSD(T) for this value, so the main value is unsure. CCSD(T) is unsure, since its triples move it by 0.62 eV for this value. Its own record has more doubts.", "ωB97M-V": 4.81, "PBE0-D3(BJ)": 5.0, "r²SCAN-D4": 5.38, "B2GP-PLYP-D3(BJ)": 5.44, "CCSD(T)": 5.24}, {"member": "e⁻ + MoO2(OMe)2 → MoO(OMe)2 + O⁻ (X = OMe, methoxo)", "note": "The methods disagree on the spin of MoO(OMe)2: the triplet is lower in PBE0-D3(BJ) and r²SCAN-D4, by up to 0.10 eV. The relaxed MoO(OMe)2 is taken as the singlet in every method. ωB97M-V is 0.38 eV from CCSD(T) for this value, so the main value is unsure.", "ωB97M-V": 4.84, "PBE0-D3(BJ)": 5.19, "r²SCAN-D4": 5.56, "B2GP-PLYP-D3(BJ)": 5.43, "CCSD(T)": 5.21}, {"member": "e⁻ + MoO2(acac)2 → MoO(acac)2 + O⁻ (X = acac, acetylacetonato)", "note": "ωB97M-V lies 0.37 eV outside the other functionals' range for this value, so the main value is unsure. In smaller compounds of transition metals where it did so, CCSD(T) usually lay towards the others.", "ωB97M-V": 3.52, "PBE0-D3(BJ)": 3.88, "r²SCAN-D4": 4.48, "B2GP-PLYP-D3(BJ)": 4.36}, {"member": "e⁻ + MoO2(Me-amd)2 → MoO(Me-amd)2 + O⁻ (X = Me-amd, N,N'-dimethylacetamidinato)", "ωB97M-V": 3.33, "PBE0-D3(BJ)": 3.56, "r²SCAN-D4": 4.04, "B2GP-PLYP-D3(BJ)": 4.03}], "agreement": {"margin": 0.05, "all methods": {"on_each_member's_sign": {"agree": 11, "disagree": 0}, "on_each_pair's_order": {"agree": 47, "disagree": 0, "too_close_to_tell": 8}}, "PBE0-D3(BJ) against ωB97M-V": {"on_each_member's_sign": {"agree": 11, "disagree": 0}, "on_each_pair's_order": {"agree": 49, "disagree": 0, "too_close_to_tell": 6}, "mean_difference": 0.247, "mean_absolute_difference_as_percent_of_the_mean_size": 5.6, "mean_absolute_difference_in_changes_between_members_as_percent_of_their_mean_size": 14.0}, "r²SCAN-D4 against ωB97M-V": {"on_each_member's_sign": {"agree": 11, "disagree": 0}, "on_each_pair's_order": {"agree": 48, "disagree": 0, "too_close_to_tell": 7}, "mean_difference": 0.651, "mean_absolute_difference_as_percent_of_the_mean_size": 14.7, "mean_absolute_difference_in_changes_between_members_as_percent_of_their_mean_size": 20.6}, "B2GP-PLYP-D3(BJ) against ωB97M-V": {"on_each_member's_sign": {"agree": 11, "disagree": 0}, "on_each_pair's_order": {"agree": 48, "disagree": 0, "too_close_to_tell": 7}, "mean_difference": 0.687, "mean_absolute_difference_as_percent_of_the_mean_size": 15.6, "mean_absolute_difference_in_changes_between_members_as_percent_of_their_mean_size": 19.6}, "CCSD(T) against ωB97M-V": {"on_each_member's_sign": {"agree": 8, "disagree": 0}, "on_each_pair's_order": {"agree": 22, "disagree": 0, "too_close_to_tell": 6}, "mean_difference": 0.445, "mean_absolute_difference_as_percent_of_the_mean_size": 9.7, "mean_absolute_difference_in_changes_between_members_as_percent_of_their_mean_size": 21.2}}}, {"quantity": "the threshold at 0 K of dissociative ionisation, in eV", "methods_and_checks": ["A threshold is the least energy that an electron has to bring for the parts at rest, with no barrier or resonance calculated, and a negative one means that the step gives out energy. Single points in PySCF, in a triple-zeta basis with diffuse functions (quadruple zeta for CCSD(T)), on ωB97X-D3(BJ) structures, with a shared spin–orbit shift and, unless the value is vertical, zero-point energy. A member may never have been made. Each ion has the lowest form that any start reached. Other isomers weren't searched for, and may lie lower. The check that follows covers only the members that are marked as within it. On 16 measured thresholds of dissociative ionisation (of halomethanes, three hydrides and three carbonyls), ωB97M-V is off by a mean of 0.25 eV (2.1%), which passes the limit of 3% that was set beforehand, as do its trends."], "members": [{"member": "e⁻ + MoO2H2 → Mo(O)H2⁺ + O + 2 e⁻ (X = H)", "note": "CCSD(T) is unsure, since its triples move it by 0.64 eV for this value.", "ωB97M-V": 14.61, "PBE0-D3(BJ)": 14.63, "r²SCAN-D4": 15.07, "B2GP-PLYP-D3(BJ)": 14.97, "CCSD(T)": 14.87}, {"member": "e⁻ + MoO2F2 → MoOF2⁺ + O + 2 e⁻ (X = F)", "ωB97M-V": 15.68, "PBE0-D3(BJ)": 15.71, "r²SCAN-D4": 16.01, "B2GP-PLYP-D3(BJ)": 16.03, "CCSD(T)": 15.97}, {"member": "e⁻ + MoO2Cl2 → MoOCl2⁺ + O + 2 e⁻ (X = Cl)", "ωB97M-V": 15.09, "PBE0-D3(BJ)": 15.06, "r²SCAN-D4": 15.37, "B2GP-PLYP-D3(BJ)": 15.42, "CCSD(T)": 15.37}, {"member": "e⁻ + MoO2Br2 → MoOBr2⁺ + O + 2 e⁻ (X = Br)", "ωB97M-V": 14.85, "PBE0-D3(BJ)": 14.79, "r²SCAN-D4": 15.1, "B2GP-PLYP-D3(BJ)": 15.13, "CCSD(T)": 15.1}, {"member": "e⁻ + MoO2I2 → MoOI2⁺ + O + 2 e⁻ (X = I)", "ωB97M-V": 14.52, "PBE0-D3(BJ)": 14.4, "r²SCAN-D4": 14.72, "B2GP-PLYP-D3(BJ)": 14.7, "CCSD(T)": 14.66}, {"member": "e⁻ + MoO2(NH2)2 → MoO(NH2)2⁺ + O + 2 e⁻ (X = NH2, amido)", "ωB97M-V": 13.58, "PBE0-D3(BJ)": 13.54, "r²SCAN-D4": 13.83, "B2GP-PLYP-D3(BJ)": 13.84, "CCSD(T)": 13.74}, {"member": "e⁻ + MoO2(NMe2)2 → MoO(NMe2)2⁺ + O + 2 e⁻ (X = NMe2, dimethylamido)", "ωB97M-V": 12.82, "PBE0-D3(BJ)": 12.73, "r²SCAN-D4": 12.98, "B2GP-PLYP-D3(BJ)": 13.03}, {"member": "e⁻ + MoO2(OH)2 → MoO(OH)2⁺ + O + 2 e⁻ (X = OH, hydroxo)", "ωB97M-V": 14.29, "PBE0-D3(BJ)": 14.31, "r²SCAN-D4": 14.62, "B2GP-PLYP-D3(BJ)": 14.58, "CCSD(T)": 14.53}, {"member": "e⁻ + MoO2(OMe)2 → MoO(OMe)2⁺ + O + 2 e⁻ (X = OMe, methoxo)", "ωB97M-V": 13.62, "PBE0-D3(BJ)": 13.59, "r²SCAN-D4": 13.88, "B2GP-PLYP-D3(BJ)": 13.82, "CCSD(T)": 13.79}, {"member": "e⁻ + MoO2(acac)2 → MoO(acac)2⁺ + O + 2 e⁻ (X = acac, acetylacetonato)", "ωB97M-V": 10.69, "PBE0-D3(BJ)": 10.59, "r²SCAN-D4": 11.05, "B2GP-PLYP-D3(BJ)": 11.13}, {"member": "e⁻ + MoO2(Me-amd)2 → MoO(Me-amd)2⁺ + O + 2 e⁻ (X = Me-amd, N,N'-dimethylacetamidinato)", "ωB97M-V": 10.55, "PBE0-D3(BJ)": 10.43, "r²SCAN-D4": 10.93, "B2GP-PLYP-D3(BJ)": 10.92}], "agreement": {"margin": 0.05, "all methods": {"on_each_member's_sign": {"agree": 11, "disagree": 0}, "on_each_pair's_order": {"agree": 53, "disagree": 0, "too_close_to_tell": 2}}, "PBE0-D3(BJ) against ωB97M-V": {"on_each_member's_sign": {"agree": 11, "disagree": 0}, "on_each_pair's_order": {"agree": 54, "disagree": 0, "too_close_to_tell": 1}, "mean_difference": -0.0473, "mean_absolute_difference_as_percent_of_the_mean_size": 0.4, "mean_absolute_difference_in_changes_between_members_as_percent_of_their_mean_size": 3.5}, "r²SCAN-D4 against ωB97M-V": {"on_each_member's_sign": {"agree": 11, "disagree": 0}, "on_each_pair's_order": {"agree": 53, "disagree": 0, "too_close_to_tell": 2}, "mean_difference": 0.296, "mean_absolute_difference_as_percent_of_the_mean_size": 2.2, "mean_absolute_difference_in_changes_between_members_as_percent_of_their_mean_size": 5.3}, "B2GP-PLYP-D3(BJ) against ωB97M-V": {"on_each_member's_sign": {"agree": 11, "disagree": 0}, "on_each_pair's_order": {"agree": 54, "disagree": 0, "too_close_to_tell": 1}, "mean_difference": 0.297, "mean_absolute_difference_as_percent_of_the_mean_size": 2.2, "mean_absolute_difference_in_changes_between_members_as_percent_of_their_mean_size": 5.1}, "CCSD(T) against ωB97M-V": {"on_each_member's_sign": {"agree": 8, "disagree": 0}, "on_each_pair's_order": {"agree": 27, "disagree": 0, "too_close_to_tell": 1}, "mean_difference": 0.224, "mean_absolute_difference_as_percent_of_the_mean_size": 1.5, "mean_absolute_difference_in_changes_between_members_as_percent_of_their_mean_size": 8.1}}}, {"quantity": "the threshold at 0 K of dissociative attachment, with the electron on what remains, in eV", "methods_and_checks": ["A threshold is the least energy that an electron has to bring for the parts at rest, with no barrier or resonance calculated, and a negative one means that the step gives out energy. Single points in PySCF, in a triple-zeta basis with diffuse functions (quadruple zeta for CCSD(T)), on ωB97X-D3(BJ) structures, with a shared spin–orbit shift and, unless the value is vertical, zero-point energy. A member may never have been made. Each ion has the lowest form that any start reached. Other isomers weren't searched for, and may lie lower. Thresholds of attachment aren't checked against measurements."], "members": [{"member": "e⁻ + MoO2H2 → Mo(O)H2⁻ + O (X = H)", "note": "The methods disagree on the spin of Mo(O)H2⁻: the quartet is lower in PBE0-D3(BJ) and r²SCAN-D4, by up to 0.15 eV. The relaxed Mo(O)H2⁻ is taken as the doublet in every method. ωB97M-V is 0.41 eV from CCSD(T) for this value, so the main value is unsure. Its own record has more doubts.", "ωB97M-V": 4.87, "PBE0-D3(BJ)": 5.04, "r²SCAN-D4": 5.45, "B2GP-PLYP-D3(BJ)": 5.5, "CCSD(T)": 5.28}, {"member": "e⁻ + MoO2F2 → MoOF2⁻ + O (X = F)", "note": "ωB97M-V is 0.36 eV from CCSD(T) for this value, so the main value is unsure. CCSD(T) is unsure, since its triples move it by 0.75 eV for this value.", "ωB97M-V": 4.34, "PBE0-D3(BJ)": 4.6, "r²SCAN-D4": 5.16, "B2GP-PLYP-D3(BJ)": 4.96, "CCSD(T)": 4.69}, {"member": "e⁻ + MoO2Cl2 → MoOCl2⁻ + O (X = Cl)", "note": "ωB97M-V is 0.48 eV from CCSD(T) for this value, so the main value is unsure. CCSD(T) is unsure, since its triples move it by 0.83 eV for this value.", "ωB97M-V": 3.54, "PBE0-D3(BJ)": 3.89, "r²SCAN-D4": 4.49, "B2GP-PLYP-D3(BJ)": 4.33, "CCSD(T)": 4.02}, {"member": "e⁻ + MoO2Br2 → MoOBr2⁻ + O (X = Br)", "note": "ωB97M-V is 0.50 eV from CCSD(T) for this value, so the main value is unsure. CCSD(T) is unsure, since its triples move it by 0.85 eV for this value.", "ωB97M-V": 3.4, "PBE0-D3(BJ)": 3.78, "r²SCAN-D4": 4.41, "B2GP-PLYP-D3(BJ)": 4.28, "CCSD(T)": 3.91}, {"member": "e⁻ + MoO2I2 → MoOI2⁻ + O (X = I)", "note": "ωB97M-V is 0.58 eV from CCSD(T) for this value, so the main value is unsure. CCSD(T) is unsure, since its triples move it by 0.88 eV for this value.", "ωB97M-V": 3.18, "PBE0-D3(BJ)": 3.61, "r²SCAN-D4": 4.24, "B2GP-PLYP-D3(BJ)": 4.17, "CCSD(T)": 3.76}, {"member": "e⁻ + MoO2(NH2)2 → MoO(NH2)2⁻ + O (X = NH2, amido)", "note": "CCSD(T) is unsure, since its triples move it by 0.65 eV for this value.", "ωB97M-V": 5.54, "PBE0-D3(BJ)": 5.77, "r²SCAN-D4": 6.24, "B2GP-PLYP-D3(BJ)": 6.07, "CCSD(T)": 5.78}, {"member": "e⁻ + MoO2(NMe2)2 → MoO(NMe2)2⁻ + O (X = NMe2, dimethylamido)", "ωB97M-V": 5.74, "PBE0-D3(BJ)": 5.97, "r²SCAN-D4": 6.43, "B2GP-PLYP-D3(BJ)": 6.42}, {"member": "e⁻ + MoO2(OH)2 → MoO(OH)2⁻ + O (X = OH, hydroxo)", "note": "CCSD(T) is unsure, since its triples move it by 0.66 eV for this value.", "ωB97M-V": 5.0, "PBE0-D3(BJ)": 5.22, "r²SCAN-D4": 5.72, "B2GP-PLYP-D3(BJ)": 5.55, "CCSD(T)": 5.26}, {"member": "e⁻ + MoO2(OMe)2 → MoO(OMe)2⁻ + O (X = OMe, methoxo)", "note": "CCSD(T) is unsure, since its triples move it by 0.72 eV for this value.", "ωB97M-V": 5.25, "PBE0-D3(BJ)": 5.49, "r²SCAN-D4": 6.01, "B2GP-PLYP-D3(BJ)": 5.89, "CCSD(T)": 5.59}, {"member": "e⁻ + MoO2(acac)2 → MoO(acac)2⁻ + O (X = acac, acetylacetonato)", "note": "The methods disagree on the spin of MoO(acac)2⁻: the doublet is lower in ωB97M-V, by up to 0.23 eV. The relaxed MoO(acac)2⁻ is taken as the quartet in every method.", "ωB97M-V": 4.71, "PBE0-D3(BJ)": 4.39, "r²SCAN-D4": 4.72, "B2GP-PLYP-D3(BJ)": 5.25}, {"member": "e⁻ + MoO2(Me-amd)2 → MoO(Me-amd)2⁻ + O (X = Me-amd, N,N'-dimethylacetamidinato)", "ωB97M-V": 5.46, "PBE0-D3(BJ)": 5.42, "r²SCAN-D4": 5.86, "B2GP-PLYP-D3(BJ)": 6.03}], "agreement": {"margin": 0.05, "all methods": {"on_each_member's_sign": {"agree": 11, "disagree": 0}, "on_each_pair's_order": {"agree": 50, "disagree": 2, "too_close_to_tell": 3}}, "PBE0-D3(BJ) against ωB97M-V": {"on_each_member's_sign": {"agree": 11, "disagree": 0}, "on_each_pair's_order": {"agree": 53, "disagree": 2}, "mean_difference": 0.195, "mean_absolute_difference_as_percent_of_the_mean_size": 5.6, "mean_absolute_difference_in_changes_between_members_as_percent_of_their_mean_size": 20.7}, "r²SCAN-D4 against ωB97M-V": {"on_each_member's_sign": {"agree": 11, "disagree": 0}, "on_each_pair's_order": {"agree": 53, "disagree": 2}, "mean_difference": 0.7, "mean_absolute_difference_as_percent_of_the_mean_size": 15.1, "mean_absolute_difference_in_changes_between_members_as_percent_of_their_mean_size": 31.2}, "B2GP-PLYP-D3(BJ) against ωB97M-V": {"on_each_member's_sign": {"agree": 11, "disagree": 0}, "on_each_pair's_order": {"agree": 52, "disagree": 0, "too_close_to_tell": 3}, "mean_difference": 0.675, "mean_absolute_difference_as_percent_of_the_mean_size": 14.5, "mean_absolute_difference_in_changes_between_members_as_percent_of_their_mean_size": 15.8}, "CCSD(T) against ωB97M-V": {"on_each_member's_sign": {"agree": 8, "disagree": 0}, "on_each_pair's_order": {"agree": 27, "disagree": 0, "too_close_to_tell": 1}, "mean_difference": 0.396, "mean_absolute_difference_as_percent_of_the_mean_size": 9.0, "mean_absolute_difference_in_changes_between_members_as_percent_of_their_mean_size": 13.4}}}]}